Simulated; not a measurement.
{"formula": "SrPtSn2", "space_group": "P2_1/m", "property": "Mössbauer parameters", "of": {"nucleus": "119Sn"}, "method": {"name": "r²SCAN", "program": "dft", "known_error": "In our tests its isomer shifts missed 27 measured ones by 0.12 mm/s on average, and its splittings were typically a quarter off, and too large for tin(II)."}, "notes": ["The parameters are for atoms at rest. Velocities are for the γ ray of 23.87 keV. The splitting has the sign of eQVzz, for the excited level's tabulated quadrupole moment Q of −132 mb (Stone, IAEA, INDC(NDS)-0833, 2021). A site's number counts its element's sites in the structure's order.", "The isomer shift is against CaSnO₃ or SnO₂, from the density at the nucleus by a straight line that is fitted to the measured shifts of 27 sites. How well it ranks similar crystals hasn't been tested.", "Spin–orbit coupling is left out, which can move the gradients at and beside Pt and Sn. In our tests it moved some heavy elements' by next to nothing, and Bi's in Bi₂Se₃ by over half."], "structure": {"cell": {"a": 4.688, "b": 4.62, "c": 9.971, "beta": 103.41}, "sites": [["Sr", "2e", 0.1127, 0.25, 0.221], ["Pt", "2e", 0.3207, 0.25, 0.6422], ["Sn", "2e", 0.4518, 0.25, 0.9135], ["Sn", "2e", 0.7505, 0.25, 0.4999]], "relaxed_in": "r²SCAN", "starting_structure": "a calculated one from the Open Quantum Materials Database"}, "values": {"sites": {"Sn1": {"isomer_shift_mm_per_s": 1.99, "quadrupole_splitting_mm_per_s": -0.68, "Vzz_1e21_V_per_m2": 7.91, "asymmetry": 0.48, "Vzz_axis": "along b"}, "Sn2": {"isomer_shift_mm_per_s": 1.7, "quadrupole_splitting_mm_per_s": 0.86, "Vzz_1e21_V_per_m2": -10.2, "asymmetry": 0.22, "Vzz_axis": "at 59° to its shortest bond (to Pt)"}}, "mean_isomer_shift_mm_per_s": 1.84}, "ground_state": {"method": "r²SCAN", "program": "dft", "energy_above_hull_meV_per_atom": 0, "magnetic_order": "none"}, "notes_on_the_results": {"notes": ["At Sn1, a coarser mesh of k-points changes the quadrupole splitting by 0.04 mm/s.", "By Löwdin's projections, Sn1's valence shell holds 1.36 s and 2.84 p electrons, of which the p orbital along the axis of Vzz holds 0.85 electrons, and the two across it 0.99 each on average; Sn2's valence shell holds 1.36 s and 2.71 p electrons, of which the p orbital along the axis of Vzz holds 1.03 electrons, and the two across it 0.84 each on average. These counts move charge from anions to cations, so they compare only between sites with like neighbours, and to about 0.03 electron. In our tests an imbalance of under 0.2 electron followed the gradient poorly. In a few test crystals an s electron was worth about +3.6 mm/s of shift, and a p electron −0.4.", "The remaining notes are on the crystal's structure and ground state.", "The crystal's structure is within 0.1 Å of space group Cmcm."]}, "run_times": {"this_property": ["r²SCAN single point with electric field gradients, 2 runs (8 atoms): 17 s (880 k-points) and 32 s (1,890 k-points) on 16 vCPUs (AMD EPYC).", "r²SCAN single point (8 atoms, 420 k-points): 17 s on 16 vCPUs (AMD EPYC).", "Together these used 18 vCPU-minutes."]}}